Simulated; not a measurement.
{"formula": "CdSiAs2", "space_group": "I-42d", "property": "quasiparticle band gap", "method": {"name": "G₀W₀ from r²SCAN, without phonons or spin–orbit coupling, but for the values that name the coupling", "program": "dft", "known_error": "In our tests on 44 semiconductors without heavy atoms, none an oxide, G₀W₀ from r²SCAN missed the measured band gap by 0.15 eV on average, and was more often too wide."}, "notes": ["For the gap with spin–orbit coupling, each band edge is moved as the coupling moves it in r²SCAN.", "The DFT code gives the quasiparticle levels, and our own scripts extrapolate them in plane waves and k-points and interpolate them onto a denser mesh of k-points."], "structure": {"cell": {"a": 5.918, "c": 10.934}, "sites": [["Cd", "4a", 0, 0, 0], ["Si", "4b", 0, 0, 0.5], ["As", "8d", 0.2905, 0.25, 0.125]], "relaxed_in": "r²SCAN", "starting_structure": "a calculated one from the Materials Project"}, "values": {"band_gap_eV": 1.49, "gap_type": "direct", "valence_top_at": "Γ", "conduction_bottom_at": "Γ", "least_direct_gap_eV": 1.49, "numerical_error_eV": 0.06, "quasiparticle_weight_at_valence_top": 0.77, "quasiparticle_weight_at_conduction_bottom": 0.78, "gap_between_the_same_states_in_r²SCAN_eV": 1.09, "gap_between_the_same_states_with_bare_exchange_eV": 6.2, "band_gap_with_spin_orbit_eV": 1.45, "least_direct_gap_with_spin_orbit_eV": 1.45}, "measured": ["The measured band gap is 1.55 eV, a direct gap, at an unstated temperature, taken here to be of the form with space group I-42d (quoted by Rashkeev et al., arXiv:cond-mat/9809378, 1998).", "A measured gap includes the effects of vibrations and of spin–orbit coupling, which usually narrow it, and an optical one is lower again by the exciton's binding. Where the gap is indirect, a value that isn't said to be direct or indirect may be the lowest direct gap.", "Measured: band gap 1.55 eV (chalcopyrite, at Γ).", "Measured: band gap 1.55 eV (chalcopyrite).", "Measured: band gap 1.55 eV.", "Measured: band gap 1.6 eV (chalcopyrite, 298 K).", "Measured: band gap 1.6 eV."], "ground_state": {"method": "r²SCAN", "program": "dft", "energy_above_hull_meV_per_atom": 0, "band_gap_eV": 1.09, "magnetic_order": "none"}, "notes_on_the_results": {"notes": ["On 64 k-points, with the screening and the empty bands cut off at 100 eV, G₀W₀'s gap is an unconverged 1.52 eV. Extrapolating the mesh, from 32 and 64 points, changes that by +0.03 eV. Extrapolating the basis, by runs with harder PAW files and cutoffs of up to 260 eV on a coarser mesh, and by a remainder that is fitted to higher cutoffs in small cells, changes it by −0.06 eV. The numerical error is about ±0.06 eV, mostly from the basis."]}, "run_times": {"this_property": ["G₀W₀@r²SCAN quasiparticle energies with their ground state, 5 runs (8 atoms): from 44 s (4 k-points, 489 bands, 100 eV screening cutoff) to 30 min (4 k-points, 1,877 bands, 260 eV screening cutoff) on 4 vCPUs (Intel Xeon), summing to 43 min.", "G₀W₀@r²SCAN quasiparticle energies with their ground state (8 atoms, 4×4×4 k-mesh, 489 bands, 100 eV screening cutoff): 3.3 min on 16 vCPUs (AMD EPYC).", "r²SCAN single point with band energies, 2 runs (8 atoms, 75 k-points): 9 s (bands at 1 k-point) and 11 s (bands at 10 k-points) on 4 vCPUs (Intel Xeon).", "r²SCAN+SOC single point with band energies (8 atoms, 75 k-points, with a search for the band edges): 59 s on 16 vCPUs (AMD EPYC).", "Together these used 4.0 vCPU-hours."]}}